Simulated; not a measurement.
{"formula": "Mg2Pd9Pt", "space_group": "P4/mmm", "property": "relaxed structure and formation energy", "method": {"name": "r²SCAN", "program": "dft", "known_error": "On alloys and other crystals with few anions or none in our tests, it missed measured formation enthalpies by 0.05 eV per atom and volumes by 1.5% on average. Its competing phases and elements may have used any of our builds. Put on one zero, their energies agreed within 0.13 meV per atom in nine of ten, but about one magnetic run in fifty ended in another state."}, "notes": ["A learned potential took the relaxation's first steps, and DFT finished it. No distortion of lower symmetry was looked for, except any that an order of spins or orbitals brings, so the crystal may be unstable against one.", "The values with spin–orbit coupling rest on a further run, with no atom moved. All the others leave it out.", "The hull is built from a list of measured and predicted phases of these elements, in the same method. Most of those were relaxed by a learned potential and then loosely by DFT, which in a few left the potential's cell as it was.", "In our tests the cohesive energies of 22 transition metals missed by 0.4 eV per atom on average, and a compound carries its elements' errors in proportion.", "The states at the Fermi level are averaged over about 0.1 eV.", "A label such as Pd1 counts that element's sites, in the structure's order.", "The formation energy is relative to hcp Mg, fcc Pd (ferromagnetic in r²SCAN, unlike the real metal; the moments lower that metal by about 10 meV per Pd atom) and fcc Pt.", "Our list of phases has no other structure of this formula, so none was compared."], "values": {"formation_energy_eV_per_atom": -0.325, "energy_above_hull_meV_per_atom": 26, "cohesive_energy_eV_per_atom": 4.16, "band_gap_eV": 0.0, "states_at_fermi_level_per_eV_per_atom": 1.21, "unenhanced_sommerfeld_coefficient_mJ_per_K2_per_mol_of_atoms": 2.86, "density_g_per_cm3": 11.03, "volume_Å3_per_atom": 15.08, "magnetic_order": "none", "formation_energy_with_spin_orbit_eV_per_atom": -0.325, "band_gap_with_spin_orbit_eV": 0.0, "states_at_fermi_level_with_spin_orbit_per_eV_per_atom": 1.16, "dimensions_of_bonding": 3, "is_polar": false, "nearest_neighbours_Å": {"Mg–Pd": 2.76, "Pd–Pd": 2.76, "Pd–Pt": 2.76}, "neighbours": {"Mg": "12 Pd (4 at 2.76 and 8 at 2.78 Å) [cuboctahedron]", "Pd1": "4 Pt at 2.76 Å and 8 Pd at 2.79 Å [cuboctahedron]", "Pd2": "8 Pd (4 at 2.76 and 4 at 2.78 Å) and 4 Mg at 2.78 Å [cuboctahedron]", "Pd3": "4 Mg at 2.76 Å and 8 Pd at 2.78 Å [cuboctahedron]", "Pd4": "8 Pd (4 at 2.76, 2 at 2.78 and 2 at 2.79 Å), 2 Mg at 2.78 Å and 2 Pt at 2.79 Å [cuboctahedron]", "Pt": "12 Pd (4 at 2.76 and 8 at 2.79 Å) [cuboctahedron]"}, "shortest_distances_of_other_pairs_Å": {"Mg–Mg": 3.9, "Pt–Pt": 3.9, "Mg–Pt": 3.97}, "lowest_mixture_of_other_formulas": [{"formula": "MgPd5", "space_group": "Cmmm", "share_of_atoms": 0.75, "formation_energy_eV_per_atom": -0.334, "structure_is_from": "Alexandria"}, {"formula": "MgPd6Pt", "space_group": "Fm-3m", "share_of_atoms": 0.167, "formation_energy_eV_per_atom": -0.291, "structure_is_by_analogy": true}, {"formula": "MgPt3", "space_group": "Pm-3m", "share_of_atoms": 0.083, "formation_energy_eV_per_atom": -0.625, "structure_is_from": "the Materials Project"}], "energy_above_that_mixture_meV_per_atom": 26}, "structure": {"cell": {"a": 3.9, "c": 11.898}, "sites": [["Mg", "2g", 0, 0, 0.334], ["Pd", "1c", 0.5, 0.5, 0], ["Pd", "2e", 0, 0.5, 0.5], ["Pd", "2h", 0.5, 0.5, 0.3337], ["Pd", "4i", 0, 0.5, 0.1674], ["Pt", "1a", 0, 0, 0]], "relaxed_in": "r²SCAN", "before_relaxation": {"source": "a calculated one from the Alexandria database", "space_group": "P4/mmm", "cell": {"a": 3.944, "c": 11.97}, "sites": [["Mg", "2g", 0, 0, 0.3343], ["Pd", "1c", 0.5, 0.5, 0], ["Pd", "2e", 0, 0.5, 0.5], ["Pd", "2h", 0.5, 0.5, 0.3337], ["Pd", "4i", 0, 0.5, 0.1671], ["Pt", "1a", 0, 0, 0]]}}, "notes_on_the_results": {"notes": ["The relaxed crystal is itself among the listed phases, one from Alexandria.", "Weak moments appear on a coarse mesh of k-points, but not on the finest."]}, "run_times": {"relaxation_and_ground_state": ["The learned potential PET-MAD, first guess at the structure, which DFT may not use (12 atoms): 14 s on 4 vCPUs (Intel Xeon).", "r²SCAN single point, 18 runs (12 atoms): from 14 s (200 k-points, spin-polarised, light settings) to 98 s (243 k-points, spin-polarised, light settings) on 4 vCPUs, summing to 13 min.", "r²SCAN single point, 16 runs (spin-polarised): from 11 s (12 atoms, 243 k-points, light settings) to 68 s (24 atoms, 100 k-points, light settings) on 16 vCPUs, summing to 6.2 min.", "r²SCAN relaxation, 5 runs: from 11 s (12 atoms, 196 k-points, spin-polarised, 4 steps) to 59 s (12 atoms, 486 k-points, spin-polarised, 6 steps) on 16 vCPUs, summing to 2.3 min.", "r²SCAN single point with band energies (12 atoms, 256 k-points, bands at 126 k-points): 14 s on 16 vCPUs (Intel Xeon).", "r²SCAN single point with density of states (12 atoms, 128 k-points, 1,024-point k-mesh for the density of states): 8 s on 16 vCPUs (AMD EPYC).", "r²SCAN+SOC single point with density of states (12 atoms, 128 k-points, 1,024-point k-mesh for the density of states): 25 s on 16 vCPUs (AMD EPYC).", "Together these used 3.3 vCPU-hours."]}}